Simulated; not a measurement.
{"formula": "K3CdMn2F9", "space_group": "P-3m1", "property": "Bader charges", "method": {"name": "r²SCAN+U (U = 1.7 eV on Mn), with Bader's analysis of the density", "program": "our DFT code", "known_error": "In our tests on over 100 crystals, our DFT code's and VASP's mean charges of an element differed by 0.01 e in the median, and by about 0.3 e at most, in perchlorates, where our DFT code's match a calculation with all the electrons."}, "notes": ["A Bader charge is not an oxidation state: in a salt it's usually smaller, and in an alloy it also counts how the atoms share the space.", "Our own script averages the atoms' charges, and gives any maximum of the density on a bond between two like atoms of a non-metal or metalloid to those atoms.", "The remaining notes are on the crystal's structure and ground state.", "In our tests on five chlorides and bromides, the gap in r²SCAN with a U was up to 1.5 eV too narrow. We have tested no fluoride, whose gap may be several eV too narrow.", "r²SCAN+U can choose the wrong magnetic order, or give one to a crystal that really has none."], "values": {"mean_charges_e": {"K": 0.91, "Cd": 1.48, "Mn": 1.64, "F": -0.83}, "mean_basin_volumes_Å3": {"K": 19.9, "Cd": 13.6, "Mn": 9.5, "F": 15.5}}, "structure": {"cell": {"a": 6.017, "c": 7.381}, "sites": [["K", "1a", 0, 0, 0], ["K", "2d", "1/3", "2/3", 0.3316], ["Cd", "1b", 0, 0, 0.5], ["Mn", "2d", "1/3", "2/3", 0.8397], ["F", "3e", 0.5, 0, 0], ["F", "6i", 0.1709, 0.8291, 0.674]], "relaxed_in": "r²SCAN+U (U = 1.7 eV on Mn)", "starting_structure": "a calculated one from the Alexandria database"}, "ground_state": {"method": "r²SCAN+U", "program": "our DFT code", "energy_above_hull_meV_per_atom": 11, "magnetic_order": "antiferromagnetic"}, "run_times": {"this_property": ["Our DFT code, r²SCAN+U single point with Bader charges (15 atoms, 144 k-points, spin-polarised): 53 s on 4 vCPUs (Intel Xeon)."]}}